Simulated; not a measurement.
{"formula": "Hg3TeS2", "space_group": "Cc", "property": "surface energy and work function", "of": {"face": "(1 1 0)", "terminations": ["Hg, with S at 0.11 Å and Hg at 0.96 Å beneath it as cut", "Te, with Hg at 0.33 Å and Te at 1.04 Å beneath it as cut"]}, "method": {"name": "r²SCAN+rVV10 on a slab", "program": "dft", "known_error": "In our r²SCAN tests, work functions were 0.2 eV too low on average and up to 0.7 (37 faces of 16 crystals), and five elements' mean surface energies within 21% of measurement; compounds' are untested."}, "notes": ["The surface stress is rough: in our test on one face of a metal, it went from 0.8 to 1.9 N/m with the mesh and the thickness.", "The cut breaks 5.5 Hg–Te (2.80 to 2.83 Å) and 3.6 Hg–S (2.56 to 2.59 Å) bonds per nm², for the two new faces together.", "The slab's two sides differ, so its energy and stress are their means, and any pair of numbers is in the order of the terminations.", "The slab is bare and stoichiometric. A learned potential (PET-OMat) chose its cut and starting positions, from which r²SCAN+rVV10 relaxed it, with its middle held. A reconstruction may have been missed, and no other thickness was tried.", "The values leave out spin–orbit coupling."], "caution": "Some of these results are doubtful; see the notes after them.", "values": {"mean_surface_energy_J_per_m2": 0.39, "work_function_eV": [4.43, 5.06], "mean_tensile_surface_stress_averaged_over_directions_N_per_m": 0.2, "outer_atoms_move_out_from_slab_middle_A": [{"Hg": -0.96}, {"Te": 0.18}]}, "structure": {"cell": {"a": 7.459, "b": 12.968, "c": 7.46, "beta": 109.43}, "sites": [["Hg", "4a", 0, 0.0798, 0], ["Hg", "4a", 0.0254, 0.2373, 0.5075], ["Hg", "4a", 0.0299, 0.3971, 0.0336], ["Te", "4a", 0.3967, 0.0842, 0.1377], ["S", "4a", 0.3907, 0.2595, 0.6401], ["S", "4a", 0.392, 0.4174, 0.1359]], "relaxed_in": "r²SCAN+rVV10", "starting_structure": "a calculated one from the Alexandria database", "slab": {"atoms": 24, "thickness_A": 12.4, "surface_cell": {"a": 7.46, "b": 7.48, "gamma": 99.5}}}, "ground_state": {"method": "r²SCAN+rVV10", "program": "dft", "energy_above_hull_meV_per_atom": 43, "magnetic_order": "none"}, "notes_on_the_results": {"notes": ["Relaxing moves Hg atoms by up to 1.1 Å, so the values are of a face that has rearranged, and may no longer end as it was cut.", "The atoms of so soft a crystal can stay where the learned potential left them, with forces under the limit, so the outer atoms' moves are unsure.", "Another cut of this face gives 0.4 J/m², as the mean of its two sides.", "The remaining notes are on the crystal's structure and ground state.", "The ground state's bands, in r²SCAN+rVV10, touch or overlap only slightly, and that functional can close a real gap."]}, "run_times": {"this_property": ["The learned potential PET-OMat, first guess at the structure, which DFT may not use (12 atoms): 10 s on 4 vCPUs (AMD EPYC).", "The learned potential PET-OMat, screening and relaxations of candidate slabs, 3 runs (at most 112 atoms): from 66 s (1 face) to 5.8 min (14 faces) on 16 vCPUs, summing to 8.5 min.", "r²SCAN+rVV10 relaxation in a fixed cell, 5 runs (cell with vacuum): from 80 s (24 atoms, 25 k-points, 7 steps) to 4.9 min (48 atoms, 15 k-points, 11 steps) on 16 vCPUs (AMD EPYC), summing to 12 min.", "r²SCAN+rVV10 single point, 8 runs: from 42 s (12 atoms, 640 k-points) to 3.1 min (48 atoms, 40 k-points, cell with vacuum) on 16 vCPUs (AMD EPYC), summing to 14 min.", "r²SCAN+rVV10 single point (12 atoms, 640 k-points): 5 s on one H100 GPU.", "r²SCAN+rVV10 single point with band energies, 2 runs (cell with vacuum): 2.1 min (24 atoms, 64 k-points, bands at 20 k-points) and 4.1 min (48 atoms, 40 k-points, bands at 17 k-points) on 16 vCPUs (AMD EPYC).", "Together these used 11 vCPU-hours and 5 s of an H100.", "These runs were for 5 cuts of its faces together."]}}